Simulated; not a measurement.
{"formula": "BaPt2Ga2", "space_group": "P2_1/c", "property": "pair of antisites", "of": {"defect": "Ga and Pt on each other's sites", "charge": 0}, "method": {"name": "r²SCAN supercell, relaxed in a fixed cell", "program": "dft", "known_error": "It wasn't checked against measurement; in our tests larger cells changed it by up to 0.52 eV, and may change it by more where the two atoms aren't neighbours or leave their sites."}, "notes": ["Two nearby atoms of unlike elements, from among Ba, Ga and Pt, were exchanged in a supercell of 60 atoms that repeats every 10.5 Å, and all atoms were relaxed in the fixed cell.", "An element's sites are numbered in the order in which the structure lists them.", "The values leave out spin–orbit coupling."], "caution": "The crystal's structure or ground state is in some doubt; see the notes after the results.", "values": {"energy_to_exchange_two_nearby_atoms_eV": 1.83}, "structure": {"cell": {"a": 8.483, "b": 6.612, "c": 8.208, "beta": 95.76}, "sites": [["Ba", "4e", 0.2333, 0.1097, 0.0007], ["Pt", "4e", 0.145, 0.6711, 0.1747], ["Pt", "4e", 0.3727, 0.5981, 0.8936], ["Ga", "4e", 0.074, 0.5755, 0.8741], ["Ga", "4e", 0.4414, 0.6536, 0.1914]], "relaxed_in": "r²SCAN", "starting_structure": "a calculated one from the Materials Project"}, "ground_state": {"method": "r²SCAN", "program": "dft", "energy_above_hull_meV_per_atom": 0, "magnetic_order": "none"}, "notes_on_the_results": {"notes": ["The cheapest pair that stays exchanged is Ga2–Pt2 (2.48 Å), whose exchange takes 1.83 eV.", "The mean distance to the atoms that were nearest to each site goes from 2.47 to 2.65 Å with Pt on Ga2's site (3 Pt and 1 Ga, which end at 2.46 to 2.81 Å) and from 2.47 to 2.54 Å with Ga on Pt2's site (3 Ga and 1 Pt, which end at 2.46 to 2.62 Å). The distances that shorten by 0.4 Å or more, to under 3.6 Å, are 1 Ba–Pt from 3.66 to 3.22 Å, 1 Ba–Pt from 3.76 to 3.35 Å and 1 Ga–Pt from 3.56 to 2.55 Å. One Pt atom moves by 0.7 Å.", "One Ba lies 7.7 Å away, about as far as the supercell reaches, yet its bond to one Ga, which is 4.3 Å from the defect, goes from 3.67 to 3.53 Å. So the distortion may be that of the defect and its copies together, and a lone one's may differ. A learned potential (PET-OMat) gave DFT its first guesses, and found no other low minimum by pushing the atoms around this pair, leaving aside any in which it goes back. Also relaxed: Ga2–Pt2 (2.44 Å), 0.06 eV higher; Ga1–Pt1 (2.47 Å), 0.07 eV higher; Ga1–Pt1 (2.56 Å), 0.14 eV higher; Ga1–Pt2 (2.53 Å), 0.24 eV higher; Ga1–Pt1 (2.46 Å), 0.26 eV higher; Ga2–Pt1 (2.51 Å), 0.27 eV higher; Ba–Ga1 (3.48 Å), 1.51 eV higher; Ba–Pt1 (4.07 Å) from its first guess, 2.16 eV higher; Ba–Pt1 (4.07 Å) from a pushed guess, 2.53 eV higher. Part of that comparison is only on the relaxation's coarser k-points. Ba–Pt2 (3.88 Å), Ba–Pt1 (3.68 Å), Ba–Pt2 (3.58 Å), Ba–Pt1 (3.35 Å), Ba–Pt2 (3.59 Å), Ba–Pt1 (3.28 Å), Ba–Ga2 (3.56 Å), Ba–Ga1 (3.83 Å), Ba–Ga2 (3.76 Å), Ba–Ga2 (3.66 Å), Ba–Ga1 (3.57 Å), Ba–Pt1 (4.39 Å) and Ba–Ga2 (4.24 Å) don't count, since on relaxing one of the two atoms goes back to its own site. Ba–Pt1 (4.07 Å), which is much dearer, fails a check, so its own energy is unsure. One Ba lies 6.3 Å away, about as far as the supercell reaches, yet its bond to one Ga, which is 5.3 Å from the defect, goes from 3.57 to 3.85 Å. So the distortion may be that of the defect and its copies together, and a lone one's may differ. Further pairs were relaxed only with that potential, which puts Ba–Ga1 (3.68 Å) and Ba–Ga1 (3.89 Å) higher, though it can misrank them, but can't rule out Ba–Pt2 (3.72 Å).", "The remaining notes are on the crystal's structure and ground state.", "Learned potentials relaxed some other structures of this formula and put them higher, and DFT didn't calculate them, so one may still be lower."]}, "run_times": {"this_property": ["The learned potential PET-OMat, relaxations of a supercell with an antisite pair, 2 runs (60 atoms): 85 s (3 defect positions) and 1.8 min (22 defect positions) on 16 vCPUs (AMD EPYC).", "r²SCAN relaxation in a fixed cell, 25 runs (60 atoms, 12 k-points): from 65 s (5 steps) to 5.6 min (20 steps) on 16 vCPUs (AMD EPYC), summing to 71 min.", "r²SCAN single point, 52 runs: from 58 s (20 atoms, 360 k-points) to 5.9 min (60 atoms, 120 k-points) on 16 vCPUs (AMD EPYC), summing to 99 min.", "r²SCAN single point (20 atoms, 36 k-points): 52 s on 4 vCPUs (AMD EPYC).", "Together these used 46 vCPU-hours.", "Its runs, timed or not, include those on the perfect crystal."]}}